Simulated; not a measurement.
{"formula": "LaIrZn11", "space_group": "C2/m", "property": "Mössbauer parameters", "of": {"nucleus": "193Ir"}, "method": {"name": "r²SCAN", "program": "dft", "known_error": "These runs use's own PAW data, which differ from the ground state's."}, "notes": ["Spin–orbit coupling is left out, which can move the gradients at and beside Ir. In our tests it moved some heavy elements' by next to nothing, and Bi's in Bi₂Se₃ by over half."], "values": {"sites": {"Ir": {"isomer_shift_mm_per_s": -0.38, "quadrupole_splitting_mm_per_s": -0.58, "Vzz_1e21_V_per_m2": -3.77, "asymmetry": 0.2, "Vzz_axis": "at 51° to its shortest bond (to Zn)"}}}, "structure": {"cell": {"a": 5.073, "b": 12.752, "c": 6.811, "beta": 111.5}, "sites": [["La", "2a", 0, 0, 0], ["Ir", "2c", 0, 0, 0.5], ["Zn", "2d", 0, 0.5, 0.5], ["Zn", "4e", 0.25, 0.25, 0], ["Zn", "8j", 0.1154, 0.3854, 0.2269], ["Zn", "8j", 0.1597, 0.1765, 0.3591]], "relaxed_in": "r²SCAN", "starting_structure": "a calculated one from the Alexandria database"}, "ground_state": {"method": "r²SCAN", "program": "dft", "energy_above_hull_meV_per_atom": 32, "magnetic_order": "none"}, "notes_on_the_results": {"notes": ["The parameters are for atoms at rest. Velocities are for the γ ray of 73 keV. The splitting has the sign of eQVzz, for the ground level's tabulated quadrupole moment Q of +751 mb (Stone, IAEA, INDC(NDS)-0833, 2021).", "At Ir, a coarser mesh of k-points changes the quadrupole splitting by 0.05 mm/s.", "By Löwdin's projections in the DFT code, Ir's d orbitals hold 8.55 electrons, and dxy + dx²−y² − (dxz + dyz)/2 − dz² is +0.01, with z along the axis of Vzz. These counts move charge from anions to cations, so they compare only between sites with like neighbours, and to about 0.03 electron. A positive imbalance makes Vzz more positive, but uneven p orbitals, which aren't counted, often outweigh it.", "The isomer shift is against Ir metal, from the density at the nucleus by a straight line that is fitted to the measured shifts of 7 sites. So few sites make the known error itself unsure, and five of them are complex ions, which we calculated in salts of our own choice."]}, "run_times": {"this_property": ["r²SCAN single point with electric field gradients (13 atoms, 900 k-points): 2.1 min on 4 vCPUs (Intel Xeon).", "r²SCAN single point with electric field gradients on a coarser k-mesh as a check (13 atoms, 450 k-points): 99 s on 4 vCPUs (Intel Xeon).", "r²SCAN single point (13 atoms, 450 k-points): 30 s on 16 vCPUs (AMD EPYC).", "Together these used 23 vCPU-minutes."]}}